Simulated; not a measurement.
{"formula": "BaZn2SnBi", "space_group": "P4/nmm", "property": "plasma frequency and Fermi velocity", "method": {"name": "r²SCAN+rVV10", "program": "The DFT code and BoltzTraP2 26.3.1", "known_error": "In our tests on 28 metals, its plasma frequencies missed the measured ones by 13% in the median and were mostly too high, most of all in the magnets Fe and FeSn, at 1.7 and 2.6 times the measured."}, "notes": ["BoltzTraP2 interpolated the bands from 495 irreducible k-points. The sums over the Fermi surface are at 300 K, without spin–orbit coupling. The plasma frequency is Drude's, unscreened. All electrons are taken to have one mean free path λ, which isn't calculated. Correlations that make electrons heavier are left out."], "values": {"plasma_frequency_eV": 4.54, "rms_fermi_velocity_1e5_m_per_s": 9.57, "resistivity_times_mean_free_path_1e-16_ohm_m2": 25.9, "lowest_plasma_frequency_eV": 1.36, "highest_plasma_frequency_eV": 5.48, "resistivity_times_mean_free_path_along_best_axis_1e-16_ohm_m2": 18.2, "resistivity_times_mean_free_path_along_worst_axis_1e-16_ohm_m2": 157}, "structure": {"origin_choice": 2, "cell": {"a": 4.925, "c": 10.951}, "sites": [["Ba", "2c", 0.25, 0.25, 0.2342], ["Zn", "2a", 0.75, 0.25, 0], ["Zn", "2c", 0.25, 0.25, 0.6395], ["Sn", "2c", 0.25, 0.25, 0.8779], ["Bi", "2b", 0.75, 0.25, 0.5]], "relaxed_in": "r²SCAN+rVV10", "starting_structure": "a calculated one, made by putting other elements into a structure from the Materials Project or the Crystallography Open Database and relaxing it with the learned potential PET-OMat"}, "ground_state": {"method": "r²SCAN+rVV10", "program": "dft", "energy_above_hull_meV_per_atom": 25, "magnetic_order": "none"}, "notes_on_the_results": {"notes": ["The plasma frequency is 5.48 eV in the ab plane and 1.36 along c, with a root mean square of 4.54. On their own k-mesh, these sums have 0.23 states per eV and atom at the Fermi level.", "The resistivity times λ is 18.2 × 10⁻¹⁶ Ω m² in the ab plane and 157 along c, with a harmonic mean of 25.9."]}, "run_times": {"this_property": ["r²SCAN+rVV10 single point with band energies, 7 runs (10 atoms, 192 k-points): from 8 s (bands at 40 k-points) to 21 s (bands at 495 k-points) on 16 vCPUs (AMD EPYC), summing to 1.8 min.", "BoltzTraP2, band interpolation and Boltzmann transport, 4 runs (10 atoms, 5 bands): from 8 s (90 irreducible k-points) to 10 s (196 irreducible k-points) on 4 vCPUs (AMD EPYC), summing to 36 s.", "Together these used 30 vCPU-minutes."]}}